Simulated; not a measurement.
{"formula": "C21H30AuF6Sb", "space_group": "R3", "property": "band gap under pressure", "method": {"name": "r²SCAN+rVV10, from cells of slightly less and more volume with the shape and atoms relaxed, at 0 K", "program": "dft", "known_error": "In our tests of r²SCAN on nine mostly stiff crystals without moments, the gap's dE/d ln V was on average 1.0 eV from the measured one and its dE/dP 7 meV per GPa, though a soft crystal's error per GPa can be many times that."}, "notes": ["Its molecules, chains or layers are only weakly bound to one another, so the modulus, and any slope per GPa, is rough.", "The slopes leave out spin–orbit coupling, which can change them.", "The remaining notes are on the crystal's structure and ground state.", "In a crystal of molecules, the gap in r²SCAN+rVV10 was typically 35 to 45% narrower than by G₀W₀ in our tests."], "structure": {"cell": {"a": 11.195, "c": 13.981}, "sites": [["Au", "3a", 0, 0, 0.0028], ["C", "9b", -0.0014, 0.2483, 0.5828], ["C", "9b", 0.0793, 0.4072, 0.5676], ["C", "9b", 0.0996, 0.8855, 0.602], ["C", "9b", 0.1088, 0.7509, 0.5955], ["C", "9b", 0.1349, 0.4618, 0.6664], ["C", "9b", 0.1922, 0.7589, 0.6827], ["C", "9b", 0.2075, 0.4234, 0.5152], ["Sb", "3a", 0, 0, 0.2925], ["H", "9b", 0.01, 0.6866, 0.9201], ["H", "9b", 0.0199, 0.4481, 0.5334], ["H", "9b", 0.0302, 0.8836, 0.5465], ["H", "9b", 0.0648, 0.2616, 0.0552], ["H", "9b", 0.0596, 0.8952, 0.6711], ["H", "9b", 0.1146, 0.3722, 0.3075], ["H", "9b", 0.1356, 0.4107, 0.1847], ["H", "9b", 0.1362, 0.0884, 0.8338], ["H", "9b", 0.1466, 0.7246, 0.7529], ["H", "9b", 0.1811, 0.3633, 0.4492], ["F", "9b", 0.0625, 0.9049, 0.2132], ["F", "9b", 0.1593, 0.066, 0.3701]], "relaxed_in": "r²SCAN+rVV10", "starting_structure": "a measured one from the Crystallography Open Database"}, "values": {"gap_slope_with_pressure_meV_per_GPa": -105, "gap_slope_with_log_volume_eV": 1.49, "least_direct_gap_slope_with_log_volume_eV": 1.45, "hydrostatic_bulk_modulus_GPa": 14.2}, "ground_state": {"method": "r²SCAN+rVV10", "program": "dft", "energy_above_hull_meV_per_atom": 124, "band_gap_eV": 3.9, "band_gap_with_spin_orbit_eV": 3.87, "magnetic_order": "none"}, "notes_on_the_results": {"notes": ["With 2% less and more volume (steps of 0.02 in ln V), and the shape and atoms relaxed, the pressure changes by +0.31 and −0.26 GPa, which is a bulk modulus of 14.2 GPa. Each 1% of volume changes a by 0.27% and c by 0.47%.", "The r²SCAN+rVV10 gap changes by −30 meV when squeezed and by +30 meV when stretched, so dE/d ln V is 1.49 eV and dE/dP is −104.8 meV per GPa.", "The least direct gap changes by −29 meV when squeezed and by +29 meV when stretched, so its dE/d ln V is 1.45 eV and its dE/dP is −102.1 meV per GPa."]}, "run_times": {"this_property": ["r²SCAN+rVV10 relaxation in a fixed cell, 7 runs (59 atoms, 81 k-points): from 15 s (1 step) to 93 s (8 steps) on 16 vCPUs, summing to 6.4 min.", "r²SCAN+rVV10 single point with band energies, 3 runs (59 atoms, 3×3×3 k-mesh): from 10 s to 25 s (both of those: bands at 29 k-points) on 16 vCPUs, summing to 45 s.", "Together these used 1.9 vCPU-hours."]}}